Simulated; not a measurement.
{"formula": "MnPdPtIn", "space_group": "I-4m2", "property": "magnetic moments under pressure", "method": {"name": "r²SCAN, from cells of slightly less and more volume with the shape and atoms relaxed, at 0 K", "program": "dft", "known_error": "In our tests of r²SCAN on three strongly magnetic metals, the net moment's fall with pressure was within 12% of the measured one in two of them, but three times too small in YFe₂, and in 29 crystals whose d ln m/d ln V was 1 or more, another meta-GGA found no magnetic order in half, and typically differed by a factor of two in the rest."}, "notes": ["The values leave out spin–orbit coupling.", "The remaining notes are on the crystal's structure and ground state.", "r²SCAN can give a metal moments that are too large, or that the real one lacks, and can choose the wrong order."], "caution": "Some of these results are doubtful; see the notes after them.", "structure": {"cell": {"a": 4.66, "c": 5.991}, "sites": [["Mn", "2a", 0, 0, 0], ["Pd", "2c", 0, 0.5, 0.25], ["Pt", "2d", 0, 0.5, 0.75], ["In", "2b", 0, 0, 0.5]], "relaxed_in": "r²SCAN", "starting_structure": "a calculated one from the Alexandria database"}, "values": {"log_moment_slope_with_log_volume": null, "hydrostatic_bulk_modulus_GPa": null}, "ground_state": {"method": "r²SCAN", "program": "dft", "energy_above_hull_meV_per_atom": 59, "magnetic_order": "antiferromagnetic"}, "notes_on_the_results": {"notes": ["Under pressure the cell's shape doesn't follow smoothly, so the numbers that follow may be far off, and don't count as results. With 2% less and more volume (steps of 0.02 in ln V), and the shape and atoms relaxed, in the same magnetic order, the pressure changes by +3.36 and −4.13 GPa, which is a bulk modulus of 187 GPa. Each 1% of volume changes a by 0.81% and c by −0.61%. The integral of the spin density's size, which is 1.17 μB per atom, changes by −0.50% when squeezed and by +0.51% when stretched, so d ln m/d ln V is 0.25.", "The remaining notes are on the crystal's structure and ground state.", "The crystal's relaxation began in space group F-43m with 4 atoms in the primitive cell, and didn't keep that symmetry.", "A non-collinear magnetic order, of which none was calculated, is likely to be lower."]}, "run_times": {"this_property": ["r²SCAN relaxation in a fixed cell, 7 runs (16 atoms, 432 k-points, spin-polarised, 1 step): 46 to 86 s each on 16 vCPUs (Intel Xeon), summing to 7.6 min."]}}